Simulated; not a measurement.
{"formula": "CaMgSi2O6", "space_group": "C2/c", "property": "spin–orbit splittings at the band edges", "method": {"name": "r²SCAN with spin–orbit coupling", "program": "dft", "known_error": "In our tests on 11 semiconductors with no atom heavier than tellurium, r²SCAN's split-off energies were typically 5% under the measured ones (in Carrier and Wei, arXiv:cond-mat/0403409), while its gaps are usually too narrow, and its spin splittings have had only one test against measurement (Sakano et al., arXiv:1205.3005)."}, "notes": ["The bands, and so the gap, were made self-consistent with spin–orbit coupling, with no atom moved.", "The crystal has an inversion, which with time reversal keeps every level twofold, so no band's spins are split.", "The remaining notes are on the crystal's structure and ground state.", "The gap in r²SCAN is typically 20 to 30% too narrow, by our tests."], "caution": "The crystal's structure or ground state is in some doubt; see the notes after the results.", "values": {"r²SCAN_gap_without_the_coupling_eV": 5.96, "r²SCAN_gap_with_the_coupling_eV": 5.96, "valence_top_at": "Γ", "conduction_bottom_at": "Γ", "valence_spin_splitting_meV": 0, "valence_spin_splitting_coefficient_α_eV_Å": 0, "conduction_spin_splitting_meV": 0, "conduction_spin_splitting_coefficient_α_eV_Å": 0}, "structure": {"cell": {"a": 9.759, "b": 8.907, "c": 5.26, "beta": 105.99}, "sites": [["Ca", "4e", 0, 0.1993, 0.25], ["Mg", "4e", 0, 0.5913, 0.25], ["Si", "8f", 0.2136, 0.0935, 0.7691], ["O", "8f", 0.1156, 0.4123, 0.1425], ["O", "8f", 0.1382, 0.2505, 0.6799], ["O", "8f", 0.1494, 0.0174, 0.0028]], "relaxed_in": "r²SCAN", "starting_structure": "a measured one from the Crystallography Open Database"}, "ground_state": {"method": "r²SCAN", "program": "dft", "energy_above_hull_meV_per_atom": 0, "magnetic_order": "none"}, "notes_on_the_results": {"notes": ["Without the coupling, neither edge is a threefold level that lies clear of the other bands, so no split-off energy is given.", "The remaining notes are on the crystal's structure and ground state.", "Learned potentials relaxed some other structures of this formula and put them higher, and DFT didn't calculate them, so one may still be lower."]}, "run_times": {"this_property": ["r²SCAN+SOC single point with band energies (20 atoms, 45 k-points, with a search for the band edges): 3.8 min on 16 vCPUs (AMD EPYC)."]}}